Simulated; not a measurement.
{"formula": "SrSe", "space_group": "Fm-3m", "property": "the elastic constants, and the bulk, shear and Young's moduli", "method": {"name": "small strains, starting from the crystal as relaxed in LAK", "program": "VASP 6.6.1", "run_in": "LAK", "as_run": ["VASP strained the relaxed crystal, in LAK."], "in_general": "The cell is strained slightly along each independent direction, its atoms are relaxed, and the elastic constants are read from the stresses, in the ground state's own method and magnetic order. The moduli are Hill's means for a dense polycrystal at 0 K. They say how a perfect crystal gives at first, and nothing of when it yields or breaks. Our DFT code, VASP or ABINIT gives the forces and stresses, and our own scripts fit the constants to them. Outside our DFT code they also relax the atoms, and they correct VASP's stress for its cutoff."}, "notes": ["VASP strained the relaxed crystal, in LAK."], "structure": {"cell": {"a": 6.326}, "sites": [["Sr", "4a", 0, 0, 0], ["Se", "4b", 0.5, 0.5, 0.5]], "relaxed_in": "LAK", "starting_structure": "a measured one from the Crystallography Open Database"}, "values": {"bulk_modulus_in_GPa": 47, "shear_modulus_in_GPa": 31, "Young's_modulus_in_GPa": 75}, "notes_on_the_results": {"notes": ["Elastic constants in GPa (atoms relaxed under strains of about 1%): C₁₁ = 106, C₁₂ = 17.0, C₄₄ = 23.7.", "A polycrystal, by Hill's mean: bulk modulus 46.7 GPa, shear modulus 30.6 GPa, Young's modulus 75.3 GPa, Poisson's ratio 0.23."]}, "run_times": {"this_calculation": ["The learned potential PET-OMat, finite-difference Hessian to precondition DFT's relaxation, 2 runs (2 atoms): 1 s each on 4 vCPUs (AMD EPYC).", "VASP, LAK relaxation in a fixed cell for the elastic constants, 2 runs (2 atoms, 7×7×7 k-mesh, 1 step): 53 to 54 s each on 4 vCPUs (AMD EPYC).", "Together these used 7.3 vCPU-minutes."]}}